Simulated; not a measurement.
{"formula": "La2Ce2O5Se2", "space_group": "I4/mmm", "property": "refractive index and optical absorption", "method": {"name": "r²SCAN by independent particles, moved to HSE06's gap, without excitons, local fields, phonons or spin–orbit coupling", "program": "dft", "known_error": "In our tests on 54 crystals with direct gaps over 1.2 eV, it missed the refractive index measured below the gap by 3% on average, while Abbe numbers were about a quarter too high, and absorption near the edge was often only half the measured."}, "notes": ["The onsets share the error of HSE06's gap. In our three tests on gaps that end in an empty f level, HSE06 without spin–orbit coupling lay 0 to 1.1 eV above the measured optical gap."], "caution": "Some of these results are doubtful; see the notes after them.", "values": {"refractive_index_at_long_wavelengths": 2.44, "electronic_permittivity": 5.97, "refractive_index_at_589_nm": 2.93, "refractive_index_at_589_nm_by_polarisation": {"across c": 2.68, "along c": 3.43}, "birefringence_at_long_wavelengths": 0.247, "birefringence_at_589_nm": 0.758, "abbe_number": null, "onset_of_direct_absorption_at_1_per_μm_eV": 1.81, "onset_above_band_gap_eV": 0.17, "onset_of_direct_absorption_at_10_per_μm_eV": 2.31, "direct_absorption_at_589_nm_per_μm": 9.6, "efficiency_of_an_ideal_solar_cell_0.5_μm_thick_by_direct_absorption_percent": 24.1}, "structure": {"cell": {"a": 4.233, "c": 25.703}, "sites": [["La", "4e", 0, 0, 0.3298], ["Ce", "4e", 0, 0, 0.0821], ["O", "2a", 0, 0, 0], ["O", "8g", 0, 0.5, 0.1098], ["Se", "4e", 0, 0, 0.2065]], "relaxed_in": "r²SCAN", "starting_structure": "a calculated one from the Alexandria database"}, "ground_state": {"method": "r²SCAN", "program": "dft", "energy_above_hull_meV_per_atom": 87, "magnetic_order": "none"}, "notes_on_the_results": {"notes": ["Every transition is moved up by 0.77 eV, which makes the least direct gap 1.64 eV, as in HSE06. That is also its band gap.", "The transition across r²SCAN's least direct gap, at Γ, is weak: its Kane energy 2|p|²/m is 0.01 eV, as a mean over polarisations (0.02 across c and 0.00 along c). Several states lie at each end, and the Kane energy is summed over those at one end. The first transition at that point whose mean Kane energy is 1 eV or more lies 2.25 eV higher.", "Some polarisation reaches 1 per μm at 1.78 eV, and at 1.96 eV all of them do, a spread of 0.18 eV. By axis, it is first reached at 1.96 eV across c and 1.78 eV along c.", "Up to 9 eV, the mean ε₂, smoothed by 0.1 eV, has peaks of 4.0 at 2.6 eV, 5.0 at 4.9 eV, 7.2 at 7.2 eV and 5.1 at 8.8 eV.", "Light of 589 nm lies above the direct gap, so the index there is the real part of a complex one, which we haven't tested and which can change fast with the wavelength. The mean index rises by 0.0522 from 656 to 486 nm, for an Abbe number of 36.5, which doesn't count, since the crystal absorbs at or near those wavelengths.", "The mean indices, the absorption, its onsets and the efficiency are from n and k averaged over the three principal polarisations, whose permittivities are the eigenvalues of the complex tensor. The electronic permittivity is the mean of those eigenvalues in the static limit, and so needn't be the mean index squared. At 589 nm the three polarisations have indices of 2.68, 2.68 and 3.43, and coefficients 4πk/λ of 3.8, 3.8 and 21 per μm. Where the polarisations differ much, a real film or powder can be far from their mean, depending on its grains' size and orientation.", "Sunlight (AM1.5G) offers 24.4 mA/cm² above the band gap of 1.64 eV, of which a film 500 nm thick on a mirror, with no reflection at its front, absorbs 19.6. With only the radiative loss of a perfect absorber with that gap, a film's efficiency would be 24.1%.", "r²SCAN misplaces the f levels of La and Ce, so the transitions from or to them are unreliable.", "Spin–orbit coupling, which is left out, narrows the least direct gap by 0.24 eV, and may move the onsets by as much. The absorption at 589 nm could then be much stronger.", "The remaining notes are on the crystal's structure and ground state.", "At its size, the gap in r²SCAN is typically 20 to 40% too narrow, by our tests, and can be under half the real one."]}, "run_times": {"this_property": ["HSE06 single point with band energies (11 atoms, 147 k-points, bands at 5 k-points): 5.8 min on 16 vCPUs (Intel Xeon).", "r²SCAN single point with independent-particle optics (11 atoms, 144 k-points, 147 bands, k·p interpolation between the k-points): 86 s on 4 vCPUs (Intel Xeon).", "r²SCAN single point with independent-particle optics (11 atoms, 144 k-points, 1 k-point for the optics, 65 empty bands): 26 s on 4 vCPUs (Intel Xeon).", "Together these used 99 vCPU-minutes."]}}